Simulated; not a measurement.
{"formula": "CaSiN2", "space_group": "Pbca", "property": "an insulator's optical gap, which is its quasiparticle gap less the exciton's binding", "method": {"name": "G₀W₀ with the Bethe–Salpeter equation, starting from the crystal as relaxed in r²SCAN", "program": "dft", "as_run": ["Optical gap by G₀W₀ and the Bethe–Salpeter equation, in the DFT code, from r²SCAN's states on its structure from r²SCAN. Spin–orbit coupling, phonons and the ions' screening are left out."], "by_quantity": ["optical gap: G₀W₀ and the Bethe–Salpeter equation, for the lowest exciton, which may be dark or indirect"], "in_general": "The lowest singlet exciton's binding energy is taken off G₀W₀'s gap from r²SCAN, which copper can make 1 eV too low. Spin–orbit coupling, phonons and the ions' screening are left out. The result missed 45 measured optical gaps above 3 eV by 0.4 eV on average, against HSE06's 0.8. It was 0.3 eV too high in d⁰ and f⁰ oxides under 5 eV, probably partly because our basis is incomplete, and averaged 0.3 too low above 5 eV. The DFT code calculates the quasiparticle levels and solves the equation. Our own scripts extrapolate both in k-points and basis, subtract the binding from the gap, and use the Wannier–Mott formula for an exciton that is too wide.", "caveats": ["Those differ slightly, which adds to the error of any difference between the runs, and can by itself fail a check.", "No parameter was fitted to measurement, but r²SCAN is G₀W₀'s usual start here because it came nearest to measured gaps in tests, which may have included this crystal."]}, "notes": ["Optical gap by G₀W₀ and the Bethe–Salpeter equation, in the DFT code, from r²SCAN's states on its structure from r²SCAN. Spin–orbit coupling, phonons and the ions' screening are left out."], "structure": {"cell": {"a": 5.121, "b": 10.196, "c": 14.788}, "sites": [["Ca", "8c", 0.1521, 0.2257, 0.1875], ["Ca", "8c", 0.241, 0.509, 0.5651], ["Si", "8c", 0.1837, 0.23, 0.4373], ["Si", "8c", 0.2272, 0.5163, 0.812], ["N", "8c", 0.0949, 0.5232, 0.2156], ["N", "8c", 0.1486, 0.7231, 0.0354], ["N", "8c", 0.1953, 0.5732, 0.4091], ["N", "8c", 0.2234, 0.1799, 0.8382]], "relaxed_in": "r²SCAN", "starting_structure": "a measured one from the Crystallography Open Database"}, "values": {"optical_gap_by_G₀W₀_and_the_Bethe–Salpeter_equation_in_eV": 4.91, "energy_of_the_lowest_direct_exciton_by_G₀W₀_and_the_Bethe–Salpeter_equation_in_eV": 4.93, "excess_of_the_least_direct_gap_over_the_band_gap_by_G₀W₀_before_the_exciton_in_eV": 0.02, "binding_energy_of_the_exciton_that_the_optical_gap_counts_in_eV": 0.44, "band_gap_by_G₀W₀_before_the_exciton_in_eV": 5.35, "is_found_to_have_a_dark_or_weak_lowest_exciton_with_no_bright_line_within_0.4_eV_(counted_as_no_if_its_brightness_isn't_calculated)": false}, "notes_on_the_results": {"notes": ["Band gap by G₀W₀: 5.35 eV, indirect, from a point near k = (0.17, 0, 0) to Γ. At their nearest, the two edges' k-points lie 0.20 Å⁻¹ apart. The least direct gap is 5.37 eV, at Γ. Here k is in the reciprocal axes of the conventional cell.", "On r²SCAN's bands, all moved by one shift, the equation binds the lowest singlet exciton by 0.54 eV below the least direct gap, with an electronic permittivity of 4.22 in the random-phase approximation, after numerical corrections to the 0.52 and 0.50 eV that meshes of 18 and 36 k-points give. On G₀W₀'s own levels, by a run on a coarse mesh, that becomes 0.44 eV.", "The lowest singlet is dark, with an oscillator strength under 0.0001 per nm³. It sets the optical gap all the same, since it can still absorb a little, by itself or with a phonon. The first bright line lies about 8.0 meV above it.", "Optical gap: 4.91 eV, with a numerical error of about 0.08 eV. The binding energy is taken off the band gap, which lies a little under the least direct one."], "on_the_method": {"uncertainty_of_the_calculation": {"optical gap": "0.08 eV"}}}, "run_times": {"this_calculation": ["G₀W₀@r²SCAN quasiparticle energies with their ground state, 2 runs (64 atoms, 1,945 bands, 100 eV screening cutoff): 42 s (2 k-points) and 62 s (4 k-points) on 16 vCPUs (AMD EPYC).", "G₀W₀@r²SCAN quasiparticle energies with their ground state (64 atoms, 8 k-points, 1,945 bands, 100 eV screening cutoff): 2.3 min on 60 vCPUs (AMD EPYC).", "G₀W₀@r²SCAN quasiparticle energies with their ground state (64 atoms, 2 k-points, 2,078 bands, 105 eV screening cutoff): 15 min on 16 vCPUs (Intel Xeon).", "G₀W₀@r²SCAN quasiparticle energies with their ground state, 2 runs (64 atoms, 2 k-points): 17 min (3,908 bands, 165 eV screening cutoff) and 1.9 h (7,542 bands, 260 eV screening cutoff) on 60 vCPUs (AMD EPYC).", "r²SCAN single point with band energies, 3 runs (64 atoms): from 23 s (16 k-points, bands at 2 k-points) to 75 s (60 k-points, bands at 53 k-points) on 16 vCPUs (AMD EPYC), summing to 2.2 min.", "r²SCAN DFPT permittivity and Born charges with their ground state (64 atoms, 16 k-points, 64-point k-mesh for the field's response in a reduced basis): 9.6 min on 16 vCPUs (AMD EPYC).", "BSE@r²SCAN singlet and triplet excitons with their ground state and RPA screening, 3 runs (64 atoms, 52 valence and 12 conduction bands, 620 empty bands in the screening, 50 eV screening cutoff): from 4.7 min (8 k-points) to 17 min (18 k-points) on 16 vCPUs, summing to 33 min.", "BSE@r²SCAN singlet and triplet excitons with their ground state and RPA screening, 2 runs (64 atoms): 23 min (8 k-points, 96 valence and 47 conduction bands, 2,023 empty bands in the screening, 110 eV screening cutoff) and 23 min (36 k-points, 52 valence and 12 conduction bands, 620 empty bands in the screening, 50 eV screening cutoff) on 32 vCPUs (AMD EPYC).", "BSE@G₀W₀@r²SCAN singlet exciton with its quasiparticle energies and ground state (64 atoms, 18 k-points, 52 valence and 12 conduction bands, 1,753 empty bands in the screening, 100 eV screening cutoff): 2.3 h on 16 vCPUs (AMD EPYC).", "Together these used 211 vCPU-hours."]}}